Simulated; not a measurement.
{"formula": "BaTiO3", "space_group": "Pm-3m", "property": "formation and cohesive energy", "units": {"formation energy": "eV per atom", "cohesive energy": "eV per atom"}, "notes": ["These energies are for 0 K, without zero-point motion, and without spin–orbit coupling unless their method names it.", "The starting structure is a calculated one from the Materials Project, with 5 atoms in the primitive cell.", "A method without structure_from relaxed the crystal itself. Its time sums all of its runs on this crystal, with any search of magnetic orders. A method with structure_from starts from that ground state, whose runs its time leaves out, and so does one with relaxed_again_from, which then relaxes the crystal by its own method. Runs on elements and free atoms, which many crystals share, are mostly left out too. Machines differ, so like runs' times can differ severalfold. K-points are counted before symmetry."], "calculated": {"learned potentials": [{"method": "MACE-MPA-0 (a learned potential that was trained on PBE), at its own relaxed structure and not DFT's", "program": "UPET 0.3.1; MACE 0.3.16; ASE 3.30", "values": {"formation energy": -3.007}, "vCPU_hours": 1.8, "longest_run": "The learned potentials MACE-MPA-0, PET-MAD, PET-OMat and PET-OMATPES, relaxation in each (126 atoms): 4.2 min on 4 vCPUs (AMD EPYC)", "time_is_shared_with": ["PET-MAD", "PET-OMATPES", "PET-OMat"]}, {"method": "PET-MAD (a learned potential that was trained on r²SCAN), at its own relaxed structure and not DFT's", "program": "UPET 0.3.1; MACE 0.3.16; ASE 3.30", "values": {"formation energy": -3.428}, "vCPU_hours": 1.8, "longest_run": "The learned potentials MACE-MPA-0, PET-MAD, PET-OMat and PET-OMATPES, relaxation in each (126 atoms): 4.2 min on 4 vCPUs (AMD EPYC)", "time_is_shared_with": ["PET-OMATPES", "PET-OMat", "MACE-MPA-0"]}, {"method": "PET-OMat (a learned potential that was trained on PBE), at its own relaxed structure and not DFT's", "program": "UPET 0.3.1; MACE 0.3.16; ASE 3.30", "values": {"formation energy": -3.058}, "vCPU_hours": 1.8, "longest_run": "The learned potentials MACE-MPA-0, PET-MAD, PET-OMat and PET-OMATPES, relaxation in each (126 atoms): 4.2 min on 4 vCPUs (AMD EPYC)", "time_is_shared_with": ["PET-MAD", "PET-OMATPES", "MACE-MPA-0"]}, {"method": "PET-OMATPES (a learned potential that was trained on r²SCAN), at its own relaxed structure and not DFT's", "program": "UPET 0.3.1; MACE 0.3.16; ASE 3.30", "values": {"formation energy": -3.411}, "vCPU_hours": 1.8, "longest_run": "The learned potentials MACE-MPA-0, PET-MAD, PET-OMat and PET-OMATPES, relaxation in each (126 atoms): 4.2 min on 4 vCPUs (AMD EPYC)", "time_is_shared_with": ["PET-MAD", "PET-OMat", "MACE-MPA-0"]}], "the local density approximation": [{"method": "LDA", "program": "our DFT code", "notes": ["Its PAW files were made for PBE, and in tests two programs' LDA formation energies typically differed by 0.01 eV per atom, and by 0.02 in oxides."], "values": {"formation energy": -3.505}, "vCPU_hours": 0.018, "longest_run": "Our DFT code, LDA relaxation (5 atoms, 128 k-points, 3 steps): 2 s on 4 vCPUs (AMD EPYC)"}], "GGAs": [{"method": "BLYP", "program": "our DFT code", "values": {"formation energy": -3.187}, "vCPU_hours": 0.022, "longest_run": "Our DFT code, BLYP single point (5 atoms, 128 k-points, spin-polarised): 4 s on 4 vCPUs (AMD EPYC)"}, {"method": "PBE", "program": "VASP 6.6.1", "values": {"formation energy": -3.094}}, {"method": "PBE", "program": "our DFT code", "values": {"formation energy": -3.09}, "vCPU_hours": 0.021, "longest_run": "Our DFT code, PBE relaxation (5 atoms, 128 k-points, 4 steps): 4 s on 4 vCPUs (AMD EPYC)"}, {"method": "PBEsol", "program": "our DFT code", "values": {"formation energy": -3.218}, "vCPU_hours": 0.026, "longest_run": "Our DFT code, PBEsol relaxation (5 atoms, 128 k-points, 4 steps): 7 s on 4 vCPUs (AMD EPYC)"}, {"method": "PBEsol", "program": "VASP 6.6.1", "values": {"formation energy": -3.226}}, {"method": "revPBE", "program": "our DFT code", "values": {"formation energy": -2.91}, "vCPU_hours": 0.028, "longest_run": "Our DFT code, revPBE single point (5 atoms, 128 k-points, spin-polarised): 5 s on 4 vCPUs (AMD EPYC)"}, {"method": "RPBE", "program": "our DFT code", "values": {"formation energy": -2.887}, "vCPU_hours": 0.019, "longest_run": "Our DFT code, RPBE relaxation (5 atoms, 128 k-points, 4 steps): 3 s on 4 vCPUs (AMD EPYC)"}], "GGAs with dispersion forces": [{"method": "BEEF-vdW", "program": "VASP 6.6.1", "values": {"formation energy": -3.138}}, {"method": "optB86b-vdW", "program": "VASP 6.6.1", "values": {"formation energy": -3.356}}, {"method": "optB88-vdW", "program": "VASP 6.6.1", "values": {"formation energy": -3.433}}, {"method": "PBE+D3", "program": "our DFT code", "values": {"formation energy": -3.185}, "vCPU_hours": 0.029, "longest_run": "Our DFT code, PBE+D3 relaxation (5 atoms, 128 k-points, 3 steps): 6 s on 4 vCPUs (AMD EPYC)"}, {"method": "rev-vdW-DF2", "program": "VASP 6.6.1", "values": {"formation energy": -3.333}}, {"method": "revPBE+D3", "program": "our DFT code", "values": {"formation energy": -3.086}, "vCPU_hours": 0.028, "longest_run": "Our DFT code, revPBE+D3 relaxation (5 atoms, 128 k-points, 3 steps): 6 s on 4 vCPUs (AMD EPYC)"}, {"method": "rVV10", "program": "VASP 6.6.1", "values": {"formation energy": -3.347}}, {"method": "vdW-DF-cx", "program": "VASP 6.6.1", "values": {"formation energy": -3.309}}, {"method": "vdW-DF2", "program": "VASP 6.6.1", "values": {"formation energy": -3.429}}, {"method": "vdW-DF3-opt2", "program": "VASP 6.6.1", "values": {"formation energy": -3.374}}, {"method": "BEEF-vdW, with its ensemble's spread", "program": "VASP 6.6.1", "relaxed_again_from": "r²SCAN", "uncertainty_of_the_calculation": {"formation energy": 0.3}, "values": {"formation energy": -3.138}}], "meta-GGAs": [{"method": "LAK", "program": "VASP 6.6.1", "notes": ["Its formation energy is from bcc Ba (space group Im-3m), ω-Ti (space group P6/mmm, ferrimagnetic in LAK, unlike the real metal; LAK puts this form 16 meV per atom lower than hcp Ti) and O₂ molecules."], "values": {"formation energy": -3.393}}, {"method": "MS2", "program": "VASP 6.6.1", "values": {"formation energy": -3.253}}, {"method": "revTPSS", "program": "VASP 6.6.1", "notes": ["In our tests this functional took one or more elements, which it isn't run on, to energies that seem too low by over 0.1 eV per atom. A compound could do the same."], "values": {"formation energy": -3.192}}, {"method": "r²SCAN", "program": "our DFT code", "notes": ["Its formation energy is from bcc Ba (space group Im-3m), ω-Ti (space group P6/mmm, lower in r²SCAN than its usual form) and O₂ molecules."], "values": {"formation energy": -3.4, "cohesive energy": 6.45}, "vCPU_hours": 0.022, "longest_run": "Our DFT code, r²SCAN single point (5 atoms, 686 k-points): 3 s on 4 vCPUs (AMD EPYC)"}, {"method": "r²SCAN", "program": "VASP 6.6.1", "notes": ["Its formation energy is from bcc Ba (space group Im-3m), ω-Ti (space group P6/mmm, lower in r²SCAN than its usual form) and O₂ molecules."], "values": {"formation energy": -3.411, "cohesive energy": 6.43}}, {"method": "r²SCAN", "program": "ABINIT 10.8.3", "notes": ["Its formation energy is from bcc Ba (space group Im-3m), ω-Ti (space group P6/mmm, lower in r²SCAN than its usual form) and O₂ molecules.", "With this program's PAW files, the formation energies of some oxides, nitrides and fluorides lay 0.04 to 0.07 eV per atom from another program's in tests."], "values": {"formation energy": -3.361}}, {"method": "r²SCAN+D3", "program": "our DFT code", "values": {"formation energy": -3.45}, "vCPU_hours": 0.024, "longest_run": "Our DFT code, r²SCAN+D3 single point (5 atoms, 128 k-points, spin-polarised): 3 s on 4 vCPUs (AMD EPYC)"}, {"method": "r²SCAN+D4", "program": "our DFT code", "values": {"formation energy": -3.457}, "vCPU_hours": 0.026, "longest_run": "Our DFT code, r²SCAN+D4 single point (5 atoms, 128 k-points, spin-polarised): 4 s on 4 vCPUs (AMD EPYC)"}, {"method": "r²SCAN+rVV10", "program": "our DFT code", "values": {"formation energy": -3.484, "cohesive energy": 6.62}, "vCPU_hours": 0.034, "longest_run": "Our DFT code, r²SCAN+rVV10 single point (5 atoms, 128 k-points, spin-polarised): 9 s on 4 vCPUs (AMD EPYC)", "notes_on_the_results": {"notes": ["Its formation energy is from bcc Ba (space group Im-3m), ω-Ti (space group P6/mmm, lower in r²SCAN+rVV10 than its usual form) and O₂ molecules."]}}, {"method": "SCAN", "program": "VASP 6.6.1", "notes": ["Its formation energy is from bcc Ba (space group Im-3m), ω-Ti (space group P6/mmm, ferrimagnetic in SCAN, unlike the real metal; SCAN puts this form 27 meV per atom lower than hcp Ti) and O₂ molecules."], "values": {"formation energy": -3.444}}], "hybrid functionals": [{"method": "B3LYP", "program": "our DFT code", "values": {}, "vCPU_hours": 0.15, "longest_run": "Our DFT code, B3LYP relaxation (5 atoms, 5×5×5 k-mesh, 4 steps): 18 s on 16 vCPUs (AMD EPYC)"}, {"method": "HSE06", "program": "our DFT code", "values": {"formation energy": -3.216}, "vCPU_hours": 0.15, "longest_run": "Our DFT code, HSE06 relaxation (5 atoms, 5×5×5 k-mesh, 4 steps): 23 s on 16 vCPUs (AMD EPYC)", "notes_on_the_results": {"notes": ["Its formation energy is from bcc Ba (space group Im-3m), ω-Ti (space group P6/mmm, ferrimagnetic in the lowest state that our search found in HSE06, unlike the real metal; HSE06 puts this form 38 meV per atom lower than hcp Ti) and O₂ molecules."]}}, {"method": "HSE06", "program": "VASP 6.6.1", "values": {"formation energy": -3.219}, "notes_on_the_results": {"notes": ["Its formation energy is from bcc Ba (space group Im-3m), ω-Ti (space group P6/mmm, antiferromagnetic in the lowest state that our search found in HSE06, unlike the real metal; HSE06 puts this form 54 meV per atom lower than hcp Ti) and O₂ molecules."]}}, {"method": "HSE06+D3", "program": "our DFT code", "values": {"formation energy": -3.346}, "vCPU_hours": 0.16, "longest_run": "Our DFT code, HSE06+D3 relaxation (5 atoms, 5×5×5 k-mesh, 4 steps): 20 s on 16 vCPUs (AMD EPYC)", "notes_on_the_results": {"notes": ["Its formation energy is from bcc Ba (space group Im-3m), ω-Ti (space group P6/mmm, ferrimagnetic in the lowest state that our search found in HSE06+D3, unlike the real metal; HSE06+D3 puts this form 37 meV per atom lower than hcp Ti) and O₂ molecules."]}}, {"method": "HSEsol", "program": "our DFT code", "values": {"formation energy": -3.341}, "vCPU_hours": 0.13, "longest_run": "Our DFT code, HSEsol relaxation (5 atoms, 5×5×5 k-mesh, 4 steps): 16 s on 16 vCPUs (AMD EPYC)", "notes_on_the_results": {"notes": ["Its formation energy is from bcc Ba (space group Im-3m), ω-Ti (space group P6/mmm, ferrimagnetic in the lowest state that our search found in HSEsol, unlike the real metal; HSEsol puts this form 27 meV per atom lower than hcp Ti) and O₂ molecules."]}}, {"method": "PBE0", "program": "our DFT code", "values": {}, "vCPU_hours": 0.12, "longest_run": "Our DFT code, PBE0 relaxation (5 atoms, 5×5×5 k-mesh, 4 steps): 17 s on 16 vCPUs (AMD EPYC)"}, {"method": "r²SCAN0", "program": "our DFT code", "values": {}, "vCPU_hours": 0.16, "longest_run": "Our DFT code, r²SCAN0 relaxation (5 atoms, 5×5×5 k-mesh, 4 steps): 19 s on 16 vCPUs (AMD EPYC)"}, {"method": "r²SCANh", "program": "our DFT code", "values": {}, "vCPU_hours": 0.34, "longest_run": "Our DFT code, r²SCANh relaxation (5 atoms, 5×5×5 k-mesh, 4 steps): 60 s on 16 vCPUs (AMD EPYC)"}], "the RPA": [{"method": "RPA", "program": "VASP 6.6.1", "structure_from": "r²SCAN", "qualified_as": {"formation energy": "from hcp Ti"}, "uncertainty_of_the_calculation": {"formation energy": 0.03, "cohesive energy": 0.13}, "notes": ["The RPA's orbitals, r²SCAN's and not PBEsol's, were chosen here partly because they matched measured energies and volumes slightly better, in tests that may have included this crystal."], "values": {"formation energy": -3.36, "cohesive energy": 6.11}}], "quantum Monte Carlo and coupled clusters": [{"method": "AFQMC", "program": "Our DFT code; VASP 6.6.1", "structure_from": "r²SCAN", "uncertainty_of_the_calculation": {"cohesive energy": 0.08}, "notes": ["Our DFT code calculated the energy by auxiliary-field quantum Monte Carlo (AFQMC) for the structure that r²SCAN relaxed, in a supercell of 10 atoms at one k-point, with a basis made from PBEsol's orbitals. VASP carried it to the infinite crystal by the random-phase approximation (RPA) on Hartree–Fock orbitals."], "values": {"cohesive energy": 6.33}}, {"method": "diffusion Monte Carlo", "program": "QMCPACK 4.4.0; Quantum ESPRESSO 7.5", "structure_from": "r²SCAN", "uncertainty_of_the_calculation": {"cohesive energy": 0.08}, "notes": ["In our tests, compounds of Ti were bound too weakly, by up to 0.8 eV for each such atom, so the cohesive energy of BaTiO₃ may be up to 0.16 eV per atom too low, beyond its error."], "values": {"cohesive energy": 6.1}}]}, "without_a_value": [{"methods": ["AM05 in VASP"], "why": "It ran, and gave no value of this that we count. Its report says: Elemental O couldn't be calculated in AM05, so there is no formation energy."}, {"methods": ["r²SCAN-L in VASP"], "why": "Our set-up doesn't run it."}, {"methods": ["OFR2 in VASP"], "why": "Our set-up doesn't run it."}]}